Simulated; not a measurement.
{"formula": "Sr2Pd15Bi2", "space_group": "R-3m", "property": "orbital make-up of the electronic states", "method": {"name": "r²SCAN, with Löwdin's projections of the states", "program": "our DFT code", "known_error": "In our tests on 61 crystals, our DFT code and VASP agreed within 0.05 eV on a centre and 1 point on a share nine times in ten, but another choice of orbitals often changes a share by 10 to 60% of itself, and typically moves a centre by 0.1 eV, or by 0.3 for an early metal's d and 0.7 for a metal's p."}, "notes": ["Our DFT code projects the states on free atoms' orbitals, made orthogonal by Löwdin's method, and our own script averages over energy, so counts and shares are approximate.", "A shell's centre is the mean energy of the middle 80% of its filled states, over all its element's atoms, and its marks are the means around their 10% and 90% points. Its count includes its share of the bonds, so a formally empty shell has one too.", "Energies are from the Fermi level, and states are counted down to −12 eV, or −17 for Bi 6s and Bi 6p. A shell may have gaps between its marks, so its centre is a mean and needn't be a level. Weight in a distant band can pull a mark far out, and the centre too.", "Densities of states are of both spins, and are converged to about 5%, except beside narrow peaks and in dips. Those at the Fermi level are averaged over about 0.1 eV, so beside a steep edge they take in its tail.", "The rest of the states lies in shells that aren't named, such as most elements' outer s, or in no orbital, as between the atoms. Most metals' empty p shells aren't projected on, so their neighbours' counts and shares take in part of that weight.", "The empty d shell of Sr is projected on for the shares, and not for the counts.", "The d shell of Sr is wide enough to take in part of the neighbours' states, so its weight at the Fermi level can be too high.", "These states are calculated without spin–orbit coupling, which would split Bi 6p."], "structure": {"cell": {"a": 9.354, "c": 13.794}, "sites": [["Sr", "6c", 0, 0, 0.3559], ["Pd", "9d", 0.5, 0, 0.5], ["Pd", "18f", 0.3077, 0, 0], ["Pd", "18h", 0.1644, 0.8356, 0.4882], ["Bi", "6c", 0, 0, 0.1087]], "relaxed_in": "r²SCAN", "starting_structure": "a calculated one from the Alexandria database"}, "values": {"filled_shells": {"Pd 4d": {"electrons_per_atom": 9.4, "centre_eV": -2.36, "lower_mark_eV": -4.2, "upper_mark_eV": -0.6}, "Bi 6s": {"electrons_per_atom": 1.8, "centre_eV": -10.81, "lower_mark_eV": -12.6, "upper_mark_eV": -1.7}, "Bi 6p": {"electrons_per_atom": 2.9, "centre_eV": -4.19, "lower_mark_eV": -5.7, "upper_mark_eV": -1.0}}, "states_at_the_fermi_level_per_eV_per_atom": 0.96, "mean_states_per_eV_per_atom_in_ranges_from_the_fermi_level": {"−1.5 to 0 eV": 1.61, "−0.3 to 0 eV": 1.07, "0 to 0.3 eV": 0.59, "0 to 1.5 eV": 0.38}, "shares_at_the_fermi_level_percent": {"Pd 4d": 86, "Bi 6p": 4, "Sr 4d": 2, "the rest": 7}, "states_at_the_fermi_level_per_eV_per_atom_of_its_element": {"Sr 4d": 0.19, "Pd 4d": 1.05, "Bi 6s": 0.042, "Bi 6p": 0.35}}, "ground_state": {"method": "r²SCAN", "program": "our DFT code", "energy_above_hull_meV_per_atom": 78, "magnetic_order": "none"}, "notes_on_the_results": {"notes": ["Within 1.5 eV of the Fermi level the density of states, per eV and atom and averaged over about 0.1 eV, is highest (2.22) at −0.90 eV. Within 1.5 eV of the Fermi level it is lowest (0.27) at +0.70 eV."]}, "run_times": {"this_property": ["Our DFT code, r²SCAN single point with density of states, 2 runs (19 atoms, 5×5×5 k-mesh, 10×10×10 k-mesh for the density of states): 87 to 95 s each on 16 vCPUs (Intel Xeon).", "Of these, the runs added for the analysis of the shells (methods run: r²SCAN) used 23 vCPU-minutes.", "Of these, the runs added for the analysis of the Fermi level (methods run: r²SCAN) used 25 vCPU-minutes.", "A calculation may also rest on runs that weren't added for it."]}}